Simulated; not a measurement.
{"formula": "Sr3RuC4", "space_group": "C2/m", "property": "Mössbauer parameters", "of": {"nucleus": "99Ru"}, "method": {"name": "r²SCAN", "program": "dft", "known_error": "In our tests its isomer shifts missed 11 measured ones by 0.06 mm/s on average, of a range of 1.9."}, "notes": ["The parameters are for atoms at rest. Velocities are for the γ ray of 89.4 keV. The coupling is eQVzz, for the excited level's tabulated quadrupole moment Q of +231 mb (Stone, IAEA, INDC(NDS)-0833, 2021).", "The isomer shift is against Ru metal, from the density at the nucleus by a straight line that is fitted to the measured shifts of 11 sites. Four of those are complex ions, which we calculated in salts of our own choice. We haven't compared this nucleus's calculated couplings with measured ones."], "structure": {"cell": {"a": 16.495, "b": 3.812, "c": 4.839, "beta": 101.44}, "sites": [["Sr", "2a", 0, 0, 0], ["Sr", "4i", 0.1687, 0, 0.7094], ["Ru", "2d", 0, 0.5, 0.5], ["C", "4i", 0.3378, 0, 0.8016], ["C", "4i", 0.3997, 0, 0.6757]], "relaxed_in": "r²SCAN", "starting_structure": "a calculated one from the Alexandria database"}, "values": {"sites": {"Ru": {"isomer_shift_mm_per_s": -0.11, "quadrupole_coupling_mm_per_s": -2.21, "Vzz_1e21_V_per_m2": -28.6, "asymmetry": 0.19, "Vzz_axis": "towards a neighbouring C"}}}, "ground_state": {"method": "r²SCAN", "program": "dft", "energy_above_hull_meV_per_atom": 47, "magnetic_order": "none"}, "notes_on_the_results": {"notes": ["By Löwdin's projections, Ru's d orbitals hold 7.44 electrons, and dxy + dx²−y² − (dxz + dyz)/2 − dz² is +0.56, with z along the axis of Vzz. These counts move charge from anions to cations, so they compare only between sites with like neighbours, and to about 0.03 electron. A positive imbalance makes Vzz more positive, but uneven p orbitals, which aren't counted, often outweigh it."]}, "run_times": {"this_property": ["r²SCAN single point with electric field gradients, 2 runs (8 atoms): 11 s (1,404 k-points) and 20 s (2,688 k-points) on 16 vCPUs (AMD EPYC).", "r²SCAN single point (8 atoms, 675 k-points): 8 s on 16 vCPUs (AMD EPYC).", "Together these used 10 vCPU-minutes."]}}